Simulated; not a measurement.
{"formula": "RbCoRhCl6", "space_group": "C2", "property": "band gap", "method": {"name": "HSE06, without phonons or spin–orbit coupling", "program": "dft", "known_error": "In our tests on 44 magnetic insulators of 3d metals, HSE06 missed the measured gap, mostly an edge of absorption, by 0.7 eV on average, and was usually too wide."}, "notes": ["The least direct gap is taken within one spin.", "HSE06's band edges were sought on its k-mesh, at points where the ground state's bands lie at or near their edges, and where its own levels pointed to a narrower gap. So a place that symmetry doesn't fix is usually taken from those bands, and is only rough.", "Excitations within a partly filled d shell can absorb light far below this gap.", "Coordinates of k are in the reciprocal axes of the conventional cell.", "The remaining notes are on the crystal's structure and ground state.", "The crystal's structure is within 0.1 Å of space group P312.", "r²SCAN+U+rVV10 can choose the wrong magnetic order, or give one to a crystal that really has none.", "With a U, an order of the d orbitals can distort a crystal far more than it really does."], "caution": "The crystal's structure or ground state is in some doubt; see the notes after the results.", "values": {"band_gap_eV": 3.47, "gap_type": "between opposite spins", "valence_top_at": "zone-boundary point k = (0, 1, 0)", "conduction_bottom_at": "near k = (0.33, 1, 0.25)", "least_direct_gap_eV": 3.57, "least_direct_gap_at": "near k = (0.16, 0.85, 0.24)", "sizes_of_the_largest_moments_within_atomic_spheres_μB": {"Co": 2.69}}, "structure": {"cell": {"a": 6.155, "b": 10.726, "c": 7.357, "beta": 90.02}, "sites": [["Rb", "2a", 0, 0, 0], ["Co", "2b", 0, 0.6672, 0.5], ["Rh", "2b", 0, 0.3341, 0.5], ["Cl", "4c", 0.1348, 0.4947, 0.6847], ["Cl", "4c", 0.1705, 0.184, 0.6838], ["Cl", "4c", 0.1877, 0.8233, 0.6823]], "relaxed_in": "r²SCAN+U+rVV10 (U = 2.3 eV on Co)", "starting_structure": "a calculated one from the Alexandria database"}, "ground_state": {"method": "r²SCAN+U+rVV10", "program": "dft", "energy_above_hull_meV_per_atom": 37, "band_gap_eV": 2.19, "magnetic_order": "ferromagnetic", "kind_of_order_is_decided_in_this_method": false}, "notes_on_the_results": {"notes": ["The valence top is in the minority spin, and the conduction bottom in the other.", "The remaining notes are on the crystal's structure and ground state.", "The crystal's relaxation began in space group P312 with 9 atoms in the primitive cell, and didn't keep that symmetry.", "The magnetic order is undecided, since the lowest states are too close to rank with confidence."]}, "run_times": {"this_property": ["HSE06 single point with band energies (9 atoms, 36 k-points, bands at 7 k-points, spin-polarised): 1.7 min on 16 vCPUs (Intel Xeon)."]}}